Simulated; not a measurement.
{"formula": "Ca2Rh5Ga2Si", "space_group": "P4/mbm", "property": "orbital make-up of the electronic states", "method": {"name": "r²SCAN, with Löwdin's projections of the states", "program": "our DFT code", "known_error": "In our tests on 61 crystals, our DFT code and VASP agreed within 0.05 eV on a centre and 1 point on a share nine times in ten, but another choice of orbitals often changes a share by 10 to 60% of itself, and typically moves a centre by 0.1 eV, or by 0.3 for an early metal's d and 0.7 for a metal's p."}, "notes": ["Our DFT code projects the states on free atoms' orbitals, made orthogonal by Löwdin's method, and our own script averages over energy, so counts and shares are approximate.", "A shell's centre is the mean energy of the middle 80% of its filled states, over all its element's atoms, and its marks are the means around their 10% and 90% points. Its count includes its share of the bonds, so a formally empty shell has one too.", "Energies are from the Fermi level, and states are counted down to −12 eV, or −17 for Ga 4s, Ga 4p and Si 3p. A shell may have gaps between its marks, so its centre is a mean and needn't be a level. Weight in a distant band can pull a mark far out, and the centre too.", "Densities of states are of both spins, and are converged to about 5%, except beside narrow peaks and in dips. Those at the Fermi level are averaged over about 0.1 eV, so beside a steep edge they take in its tail.", "The rest of the states lies in shells that aren't named, such as most elements' outer s, or in no orbital, as between the atoms. Most metals' empty p shells aren't projected on, so their neighbours' counts and shares take in part of that weight.", "The empty d shell of Ca is projected on for the shares, and not for the counts.", "The d shell of Ca is wide enough to take in part of the neighbours' states, so its weight at the Fermi level can be too high."], "values": {"filled_shells": {"Rh 4d": {"electrons_per_atom": 8.5, "centre_eV": -2.44, "lower_mark_eV": -4.4, "upper_mark_eV": -0.9}, "Ga 4s": {"electrons_per_atom": 1.2, "centre_eV": -7.27, "lower_mark_eV": -8.7, "upper_mark_eV": -3.4}, "Ga 4p": {"electrons_per_atom": 2.3, "centre_eV": -3.35, "lower_mark_eV": -5.9, "upper_mark_eV": -1.0}, "Si 3p": {"electrons_per_atom": 2.7, "centre_eV": -3.99, "lower_mark_eV": -6.1, "upper_mark_eV": -1.0}}, "states_at_the_fermi_level_per_eV_per_atom": 0.26, "mean_states_per_eV_per_atom_in_ranges_from_the_fermi_level": {"−1.5 to 0 eV": 0.76, "−0.3 to 0 eV": 0.34, "0 to 0.3 eV": 0.29, "0 to 1.5 eV": 0.38}, "shares_at_the_fermi_level_percent": {"Rh 4d": 61, "Ga 4p": 11, "Ca 3d": 9, "Si 3p": 7, "Ga 4s": 1, "the rest": 12}, "states_at_the_fermi_level_per_eV_per_atom_of_its_element": {"Ca 3d": 0.11, "Rh 4d": 0.31, "Ga 4s": 0.009, "Ga 4p": 0.14, "Si 3p": 0.17}}, "structure": {"cell": {"a": 10.138, "c": 3.104}, "sites": [["Ca", "4g", 0.1707, 0.6707, 0], ["Rh", "2c", 0, 0.5, 0.5], ["Rh", "8j", 0.0618, 0.1888, 0.5], ["Ga", "4g", 0.3683, 0.8683, 0], ["Si", "2a", 0, 0, 0]], "relaxed_in": "r²SCAN", "starting_structure": "a calculated one from the Alexandria database"}, "ground_state": {"method": "r²SCAN", "program": "our DFT code", "energy_above_hull_meV_per_atom": 82, "magnetic_order": "none"}, "notes_on_the_results": {"notes": ["Within 1.5 eV of the Fermi level the density of states, per eV and atom and averaged over about 0.1 eV, is highest (1.33) at the lower end of that range. Within 1.5 eV of the Fermi level it is lowest (0.24) at +0.05 eV."]}, "run_times": {"this_property": ["Our DFT code, r²SCAN single point with density of states, 2 runs (20 atoms, 176 k-points, 1,029-point k-mesh for the density of states): 55 to 72 s each on 16 vCPUs (Intel Xeon).", "Of these, the runs added for the analysis of the shells (methods run: r²SCAN) used 19 vCPU-minutes.", "Of these, the runs added for the analysis of the Fermi level (methods run: r²SCAN) used 15 vCPU-minutes.", "A calculation may also rest on runs that weren't added for it."]}}